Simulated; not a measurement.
{"formula": "Mg7Pd2Zn", "space_group": "P3m1", "property": "plasma frequency and Fermi velocity", "method": {"name": "r²SCAN", "program": "The DFT code and BoltzTraP2 26.3.1", "known_error": "In our tests on 28 metals, its plasma frequencies missed the measured ones by 13% in the median and were mostly too high, most of all in the magnets Fe and FeSn, at 1.7 and 2.6 times the measured."}, "notes": ["BoltzTraP2 interpolated the bands from 846 irreducible k-points. The sums over the Fermi surface are at 300 K, without spin–orbit coupling. The plasma frequency is Drude's, unscreened. All electrons are taken to have one mean free path λ, which isn't calculated. Correlations that make electrons heavier are left out."], "structure": {"cell": {"a": 4.571, "c": 11.072}, "sites": [["Mg", "1a", 0, 0, 0], ["Mg", "1a", 0, 0, 0.2598], ["Mg", "1a", 0, 0, 0.5307], ["Mg", "1b", "1/3", "2/3", 0.3702], ["Mg", "1b", "1/3", "2/3", 0.852], ["Mg", "1c", "2/3", "1/3", 0.1411], ["Mg", "1c", "2/3", "1/3", 0.6941], ["Pd", "1a", 0, 0, 0.766], ["Pd", "1b", "1/3", "2/3", 0.1152], ["Zn", "1c", "2/3", "1/3", 0.4214]], "relaxed_in": "r²SCAN", "starting_structure": "a calculated one from the Alexandria database"}, "values": {"plasma_frequency_eV": 6.08, "rms_fermi_velocity_1e5_m_per_s": 8.89, "resistivity_times_mean_free_path_1e-16_ohm_m2": 12.4, "lowest_plasma_frequency_eV": 5.73, "highest_plasma_frequency_eV": 6.25, "resistivity_times_mean_free_path_along_best_axis_1e-16_ohm_m2": 11.7, "resistivity_times_mean_free_path_along_worst_axis_1e-16_ohm_m2": 14.0}, "ground_state": {"method": "r²SCAN", "program": "dft", "energy_above_hull_meV_per_atom": 105, "magnetic_order": "none"}, "notes_on_the_results": {"notes": ["The plasma frequency is 6.25 eV in the ab plane and 5.73 along c, with a root mean square of 6.08. On their own k-mesh, these sums have 0.36 states per eV and atom at the Fermi level.", "The resistivity times λ is 11.7 × 10⁻¹⁶ Ω m² in the ab plane and 14.0 along c, with a harmonic mean of 12.4."]}, "run_times": {"this_property": ["r²SCAN single point with band energies (10 atoms, 243 k-points, bands at 54 k-points): 34 s on 4 vCPUs (Intel Xeon).", "r²SCAN single point with band energies, 6 runs (10 atoms, 243 k-points): from 10 s (bands at 119 k-points) to 58 s (bands at 320 k-points) on 16 vCPUs, summing to 2.6 min.", "BoltzTraP2, band interpolation and Boltzmann transport, 4 runs (10 atoms, 8 bands): from 12 s (54 irreducible k-points) to 23 s (846 irreducible k-points) on 4 vCPUs (AMD EPYC), summing to 67 s.", "Together these used 49 vCPU-minutes."]}}